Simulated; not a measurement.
{"formula": "MgZnTeSe", "space_group": "R3m", "property": "point defect", "of": {"defect": "Li on Mg's site"}, "method": {"name": "r²SCAN+rVV10 supercell at one k-point, searched from several starting structures in PBEsol, corrected for its size, and set against HSE06's band edges", "program": "VASP 6.6.1, with our DFT code for the band edges and the permittivity, and pydefect 0.10.1 for the correction", "known_error": "Twenty-four acceptors' levels were 0.26 eV from measured ones on average, and mostly too deep; formation energies were 0.5 eV off for Schottky and Frenkel pairs, nearly all in halides, and a like calculation of neutral oxygen vacancies was 0.8 eV off."}, "notes": ["Charges from +1 to −1 were calculated, in a supercell of 48 atoms whose images lie 11.3 Å apart. There, at one mean-value k-point, away from Γ, VASP relaxed ten defect structures with PBEsol, and then, with r²SCAN+rVV10, the best at each charge that the defect held. A relaxation stops, often at its first step in the second functional, once it is predicted to gain under 4 meV more in the first or 8 meV in the second, and that gain is counted. One that runs out of steps may have up to 50 meV left. The size correction (after Kumagai and Oba) uses a static permittivity of 8.4.", "The remaining notes are on the crystal's structure and ground state.", "The gap in r²SCAN+rVV10 is typically 20 to 30% too narrow, by our tests.", "With spin–orbit coupling a gap in r²SCAN+rVV10 is usually too narrow, so it needn't be nearer the real one than the gap without."], "caution": "Some of these results are doubtful; see the notes after them.", "structure": {"cell": {"a": 4.263, "c": 20.817}, "sites": [["Mg", "3a", 0, 0, 0], ["Zn", "3a", 0, 0, 0.4881], ["Te", "3a", 0, 0, 0.8654], ["Se", "3a", 0, 0, 0.37]], "relaxed_in": "r²SCAN+rVV10", "starting_structure": "a calculated one, made by putting other elements into a structure from the Materials Project or the Crystallography Open Database and relaxing it with the learned potential PET-OMat"}, "values": {"host_band_gap_eV": 2.54, "stable_charges": [0, -1], "transition_levels": [{"charges": "0/-1", "above_valence_band_eV": 0.11, "below_conduction_band_eV": 2.43, "kind": "shallow acceptor"}], "formation_energy_with_fermi_level_at_valence_band_top_eV": {"0": 0.88, "-1": 0.99}, "formation_energy_with_fermi_level_in_mid_gap_eV": -0.27, "growth_for_these_energies": {"favours_the_defect": "most", "chemical_potentials_from_elements_at_0_K_eV": {"Li": -1.84, "Mg": -2.36}, "in_equilibrium_with": ["the phases into which the crystal would decompose, in its place", "elemental Te", "solid MgSe from the Materials Project", "solid ZnTe from the Materials Project", "solid Li₂Se from the Materials Project", "solid ZnSe from the Materials Project"]}}, "ground_state": {"method": "r²SCAN+rVV10", "program": "our DFT code", "energy_above_hull_meV_per_atom": 38, "magnetic_order": "none"}, "notes_on_the_results": {"notes": ["Aligned by the mean electrostatic potential, HSE06's valence-band top lies 0.27 eV below r²SCAN+rVV10's, and its conduction-band bottom 0.10 eV above r²SCAN+rVV10's, whose gap is 2.16 eV with the supercell's settings. These values leave out spin–orbit coupling, which narrows the ground state's gap by 0.25 eV. Unless it is said below, a deep level stays put while those edges move, so its depth changes by that edge's shift.", "The level (0/−1) is shallow: no deeper state of its hole was found by a search that began in PBEsol, and a hydrogen-like model with a calculated band mass of 0.54 free-electron masses binds it by roughly 0.11 eV.", "At a charge of −1, it has 3 Se at 2.53 Å and 1 Te at 2.77 Å, where Mg had 3 Se at 2.58 Å and 1 Te at 2.80 Å.", "These energies put the crystal 38 meV per atom above its competing phases of other formulas, so it is taken as level with them, which narrows the chemical potentials' range or fixes them.", "With the Fermi level at the valence-band top, the formation energy is 2.56 eV at a charge of +1. By these runs that charge is never stable, and in a larger cell the defect may not keep it.", "With the Fermi level less than 1.54 eV below the conduction-band bottom its energy is below zero, so it would form until it had pushed the Fermi level back.", "Only the nearest neighbours are listed, so longer bonds may be left out. HSE06 often makes so wide a gap too narrow, by a few tenths of an eV or, in the widest, by over 2 eV, so levels may lie further from one edge or both than is given, and one just inside the true gap may be missed. The edges' error also passes into the formation energies of charged states, and of those with a shallow or localised carrier."]}, "run_times": {"this_property": ["Our DFT code, r²SCAN single point, 2 runs (4 atoms): 8 s (108 k-points) and 24 s (392 k-points) on 4 vCPUs.", "Our DFT code, r²SCAN single point with band energies, 2 runs (4 atoms, 108 k-points): 4 s (bands at 3 k-points) and 12 s (bands at 68 k-points) on 4 vCPUs (Intel Xeon).", "Our DFT code, HSE06 single point (4 atoms, 108 k-points): 14 s on 16 vCPUs (AMD EPYC).", "Our DFT code, r²SCAN single point with band energies (4 atoms, 196 k-points, bands at 4 k-points): 7 s on 4 vCPUs (AMD EPYC).", "Our DFT code, r²SCAN DFPT Γ-point phonons, permittivity and Born charges with their ground state (4 atoms, 196 k-points, further k-points of its own for the field's response): 57 s on 4 vCPUs (AMD EPYC).", "pydefect, finite-size charge corrections, 9 runs: 2 to 3 s each on 4 vCPUs (AMD EPYC), summing to 23 s.", "Its runs, timed or not, include those on the perfect crystal, and any on an element, but not those behind its hull of competing phases."]}}